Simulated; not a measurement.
{"formula": "PdTiO4", "space_group": "I4_1md", "property": "band gap", "method": {"name": "HSE06, without phonons or spin–orbit coupling, but for the values that name the coupling", "program": "dft", "known_error": "We have no test on such crystals, and in our tests on nine compounds of Pd, Pt or Ir without moments, none an oxide, fluoride or chloride, HSE06 missed the measured gap by 0.3 eV on average, either way."}, "notes": ["HSE06's band edges were sought on its k-mesh, at points where the ground state's bands lie at or near their edges, and where its own levels pointed to a narrower gap. So a place that symmetry doesn't fix is usually taken from those bands, and is only rough.", "Coordinates of k are in the reciprocal axes of the conventional cell."], "structure": {"cell": {"a": 6.477, "c": 6.044}, "sites": [["Pd", "4a", 0, 0, 0], ["Ti", "4a", 0, 0, 0.4919], ["O", "8b", 0, 0.305, 0.5038], ["O", "8b", 0, 0.306, 0.99]], "relaxed_in": "r²SCAN", "starting_structure": "a calculated one from the Alexandria database"}, "values": {"band_gap_eV": 2.16, "gap_type": "indirect, but nearly direct", "valence_top_at": "near k = (0, 0, 0.68)", "conduction_bottom_at": "near k = (0, 0, 0.83)", "least_direct_gap_eV": 2.18, "least_direct_gap_at": "near k = (0, 0, 0.78)", "band_gap_with_spin_orbit_eV": 2.16}, "ground_state": {"method": "r²SCAN", "program": "dft", "energy_above_hull_meV_per_atom": 27, "band_gap_eV": 0.84, "magnetic_order": "none"}, "notes_on_the_results": {"notes": ["At their nearest, the two edges' k-points lie 0.16 Å⁻¹ apart.", "Spin–orbit coupling doesn't change the gap in r²SCAN on this structure, and so is taken not to change HSE06's."]}, "run_times": {"this_property": ["HSE06 single point with band energies (12 atoms, 5×5×5 k-mesh, bands at 7 k-points): 24 s on 16 vCPUs (AMD EPYC).", "r²SCAN+SOC single point with band energies (12 atoms, 5×5×5 k-mesh, with a search for the band edges over many further k-points): 17 s on 16 vCPUs (AMD EPYC).", "Together these used 11 vCPU-minutes.", "Of these, the runs added for a study of the band edges with spin–orbit coupling (methods run: r²SCAN+SOC) used 4.5 vCPU-minutes.", "A calculation may also rest on runs that weren't added for it."]}}